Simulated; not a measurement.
{"formula": "MgZr3Cu4", "space_group": "I4/mmm", "property": "orbital make-up of the electronic states", "method": {"name": "r²SCAN, with Löwdin's projections of the states", "program": "our DFT code", "known_error": "In our tests on 61 crystals, our DFT code and VASP agreed within 0.05 eV on a centre and 1 point on a share nine times in ten, but another choice of orbitals often changes a share by 10 to 60% of itself, and typically moves a centre by 0.1 eV, or by 0.3 for an early metal's d and 0.7 for a metal's p."}, "notes": ["Our DFT code projects the states on free atoms' orbitals, made orthogonal by Löwdin's method, and our own script averages over energy, so counts and shares are approximate.", "A shell's centre is the mean energy of the middle 80% of its filled states, over all its element's atoms, and its marks are the means around their 10% and 90% points. Its count includes its share of the bonds, so a formally empty shell has one too.", "Energies are from the Fermi level, and states are counted down to −12 eV, or −17 for Zr 4d. A shell may have gaps between its marks, so its centre is a mean and needn't be a level. Weight in a distant band can pull a mark far out, and the centre too.", "Densities of states are of both spins, and are converged to about 5%, except beside narrow peaks and in dips. Those at the Fermi level are averaged over about 0.1 eV, so beside a steep edge they take in its tail.", "The rest of the states lies in shells that aren't named, such as most elements' outer s, or in no orbital, as between the atoms. Most metals' empty p shells aren't projected on, so their neighbours' counts and shares take in part of that weight.", "The remaining notes are on the crystal's structure and ground state.", "r²SCAN can give a metal moments that are too large, or that the real one lacks, and can choose the wrong order."], "structure": {"cell": {"a": 4.51, "c": 13.133}, "sites": [["Mg", "2a", 0, 0, 0], ["Zr", "2b", 0, 0, 0.5], ["Zr", "4e", 0, 0, 0.2401], ["Cu", "8g", 0, 0.5, 0.1178]], "relaxed_in": "r²SCAN", "starting_structure": "a calculated one from the Alexandria database"}, "values": {"filled_shells": {"Zr 4d": {"electrons_per_atom": 3.4, "centre_eV": -1.95, "lower_mark_eV": -4.3, "upper_mark_eV": -0.2}, "Cu 3d": {"electrons_per_atom": 9.7, "centre_eV": -3.3, "lower_mark_eV": -3.9, "upper_mark_eV": -2.5}}, "states_at_the_fermi_level_per_eV_per_atom": 0.74, "mean_states_per_eV_per_atom_in_ranges_from_the_fermi_level": {"−1.5 to 0 eV": 0.7, "−0.3 to 0 eV": 0.78, "0 to 0.3 eV": 0.64, "0 to 1.5 eV": 0.52}, "shares_at_the_fermi_level_percent": {"Zr 4d": 64, "Cu 3d": 10, "the rest": 26}, "states_at_the_fermi_level_per_eV_per_atom_of_its_element": {"Zr 4d": 1.26, "Cu 3d": 0.15}}, "ground_state": {"method": "r²SCAN", "program": "our DFT code", "energy_above_hull_meV_per_atom": 45, "magnetic_order": "ferromagnetic"}, "notes_on_the_results": {"notes": ["Within 1.5 eV of the Fermi level the density of states, per eV and atom and averaged over about 0.1 eV, is highest (0.86) at −0.40 eV. It stays above half of that from −1.63 to +0.88 eV, which reaches beyond those 1.5 eV. Within 1.5 eV of the Fermi level it is lowest (0.41) at +0.95 eV."]}, "run_times": {"this_property": ["Our DFT code, r²SCAN single point with density of states (8 atoms, 8×8×8 k-mesh, 16×16×16 k-mesh for the density of states, spin-polarised): 37 s on 16 vCPUs (AMD EPYC)."]}}